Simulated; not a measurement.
{"formula": "HgCd2O3", "space_group": "Imm2", "property": "Bader charges", "method": {"name": "r²SCAN, with Bader's analysis of the density", "program": "our DFT code", "known_error": "In our tests on over 100 crystals, our DFT code's and VASP's mean charges of an element differed by 0.01 e in the median, and by about 0.3 e at most, in perchlorates, where our DFT code's match a calculation with all the electrons."}, "notes": ["Sites are numbered by element in the order of the structure's list, and are given only where an element's atoms differ by 0.05 e or more.", "A Bader charge is not an oxidation state: in a salt it's usually smaller, and in an alloy it also counts how the atoms share the space.", "Our own script averages the atoms' charges, and gives any maximum of the density on a bond between two like atoms of a non-metal or metalloid to those atoms.", "Electrons between the atoms, as in an electride, count as an atom's unless the density has a maximum there.", "The values leave out spin–orbit coupling.", "The remaining notes are on the crystal's structure and ground state.", "The ground state's two gaps alone don't show whether spin–orbit coupling has inverted the bands."], "caution": "The crystal's structure or ground state is in some doubt; see the notes after the results.", "values": {"mean_charges_e": {"Hg": 0.91, "Cd": 1.22, "O": -1.12}, "charges_of_unlike_sites_e": {"O1": -1.08, "O2": -1.13}, "mean_basin_volumes_Å3": {"Hg": 22.1, "Cd": 17.6, "O": 14.5}}, "structure": {"cell": {"a": 3.616, "b": 10.871, "c": 5.12}, "sites": [["Hg", "2a", 0, 0, 0], ["Cd", "4d", 0, 0.3329, 0.0072], ["O", "2b", 0, 0.5, 0.7689], ["O", "4d", 0, 0.1714, 0.7496]], "relaxed_in": "r²SCAN", "starting_structure": "a calculated one from the Alexandria database"}, "ground_state": {"method": "r²SCAN", "program": "our DFT code", "energy_above_hull_meV_per_atom": 136, "magnetic_order": "none"}, "notes_on_the_results": {"notes": ["The remaining notes are on the crystal's structure and ground state.", "Another structure of this formula, one from Alexandria in space group R-3m, lies 130 meV per atom below the crystal.", "The ground state's bands, in r²SCAN, touch or overlap only slightly, and that functional can close a real gap."]}, "run_times": {"this_property": ["Our DFT code, r²SCAN single point with Bader charges (6 atoms, 960 k-points): 24 s on 4 vCPUs (AMD EPYC)."]}}